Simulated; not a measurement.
{"title": "Diffusion of Y through Au, by vacancies", "series": ["Guests in Au, on the host's site", "Y in elemental metals, on the host's site"], "method": "Plane-wave PAW DFT in our DFT code, in a neutral periodic cell of the ideal crystal, of fixed size, at 0 K, with no zero-point energy or spin–orbit coupling. The learned potential PET-MAD-S 1.6 proposed starting structures, and gives none of the values. r²SCAN relaxed them with quicker settings: a 2×2×2 k-mesh, a smearing of 0.2 eV, coarser grids, larger cores for a host's late metals, and plane waves that fade out around 390 eV. r²SCAN's energies are single points at those structures, on a 6×6×6 mesh (interpolated from a coarser one) with that cutoff at 450 eV and a search for lower electronic and magnetic states, and are extrapolated from a smearing of 0.1 eV to none. PBEsol, RPBE and optB86b-vdW gave single points on the coarse mesh, with spin only where r²SCAN has moments and with those structures stretched to each one's own lattice, and take r²SCAN's correction for the mesh.", "search": "The potential found 4 forms and tried 17 paths between them. r²SCAN then made 5 relaxations, screened the saddles that could matter by single points, and made 2 climbing-image elastic bands, from bent starts. No saddle's vibrations were calculated. The search allows one vacancy, within 5.3 Å of the guest, and at most one host atom on a wrong site, so it leaves out clusters of vacancies. This is diffusion through the perfect lattice, while in a real film grain boundaries are often much faster.", "definitions": "The migration barrier is the highest saddle of the lowest path found on which the guest can travel without end, over the defect's lowest form. The pair has to travel as a whole, so the vacancy must also get round the guest, or leave it and come back. A binding energy is positive where the two attract. The activation energies are the highest saddle over the lone guest on its site, with and without the cost of making the vacancy, and hold at low temperature while few guests are paired. But where a vacancy costs less than the binding energy, most guests on these sites are paired in equilibrium, so the one with equilibrium vacancies counts from the pair, and equals the migration barrier. Clusters aren't allowed for. A guest that prefers another sort of site has to pay that difference too. A removed host atom joins the host. A relaxation volume is by how much the defect would swell a free crystal, and directions are on the conventional cell's three axes.", "known_errors": "Against measurements, the main method's activation energies were 7% off on average (0.23 eV, and at worst 32% too low, for Pt in Pt) for self-diffusion in 9 metals, and 6% off on average (0.22 eV, and at worst 17% too high, for Al in Zr) for 14 solutes in Ni, W, Ti and Zr. Differences between guests in one host were off by 0.28 eV, which is 74% of their mean size, and 10 of the 11 over 0.3 eV had the right sign. That misses our mark for the differences. The barrier wasn't checked apart from the other terms. In tests, a final mesh 1.6 times as dense moved 9 barriers by 0.01 eV on average (0.4% of their size, and 0.03 eV at most), and 21 vacancies' formation energies by 0.03 eV on average (1.4% of their size, and 0.13 eV at most). Cells of twice the size moved 14 barriers by 0.09 eV on average (3.0% of their size, and 0.39 eV at most), and 12 vacancies' formation energies by 0.07 eV on average (2.3% of their size, and 0.29 eV at most). VASP in our DFT code's place moved 7 barriers by 0.01 eV on average (0.3% of their size, and 0.02 eV at most), and 4 vacancies' formation energies by 0.01 eV on average (0.3% of their size, and 0.02 eV at most). The search can miss a lower path or form. Of 53 routes that a test searched again, twice as hard and with other potentials, 4 ended with a saddle or a resting form over 0.1 eV lower, and 2 with one that much higher, by up to 23% of the barrier. Binding energies are less sure in proportion. The denser mesh moved 7 of them by 0.03 eV on average (9% of their size, and 0.06 eV at most), and the larger cells moved 10 by 0.04 eV (10%, and 0.14 eV at most).", "host": {"name": "Au", "structure": "face-centred cubic", "space_group": "Fm-3m (225)", "r²SCAN lattice constants, Å": [4.125, 4.125, 4.125], "r²SCAN bulk modulus, GPa": 154, "supercell": "108 sites, at least 12.37 Å from their images"}, "values": {"migration barrier, eV": {"r²SCAN": 0.56, "PBEsol": 0.6, "RPBE": 0.58, "optB86b-vdW": 0.63}, "vacancy's formation energy, eV": {"r²SCAN": 0.43, "PBEsol": 0.66, "RPBE": 0.29, "optB86b-vdW": 0.61}, "activation energy with equilibrium vacancies, eV": {"r²SCAN": 0.95, "PBEsol": 1.24, "RPBE": 0.84, "optB86b-vdW": 1.22}, "binding energy of the lowest pair, eV": {"r²SCAN": 0.03, "PBEsol": 0.02, "RPBE": 0.03, "optB86b-vdW": 0.02}, "activation energy at a fixed concentration of vacancies, eV": {"r²SCAN": 0.52, "PBEsol": 0.58, "RPBE": 0.55, "optB86b-vdW": 0.61}, "r²SCAN binding energy of a pair 5.05 Å apart, eV": 0.03, "the path's highest hop that moves the guest": {"in which": "the guest moves 2.47 Å", "its top over the lowest pair, eV": {"r²SCAN": 0.56, "PBEsol": 0.6, "RPBE": 0.58, "optB86b-vdW": 0.63}}, "directions": "That barrier is for travel in all three dimensions.", "agreement": "r²SCAN, PBEsol, RPBE and optB86b-vdW put the migration barrier from 0.56 to 0.63 eV, a spread of 12% of r²SCAN's value."}, "rates": {"about": "Each is log₁₀ of a rate in s⁻¹, as ν exp(−E/kT) with that functional's energy. ν is 2.3 THz, the frequency in a sine-shaped well of the limiting hop's r²SCAN height, length and mass. That leaves out the entropy and the number of equivalent hops, which can add two or more decades, and an error of 0.1 eV is 0.75 decades at 400 °C.", "one pair's passages over the highest saddle": {"100 °C": {"r²SCAN": 4.8, "PBEsol": 4.3, "RPBE": 4.5, "optB86b-vdW": 3.9}, "400 °C": {"r²SCAN": 8.2, "PBEsol": 7.9, "RPBE": 8.0, "optB86b-vdW": 7.7}, "800 °C": {"r²SCAN": 9.7, "PBEsol": 9.6, "RPBE": 9.6, "optB86b-vdW": 9.4}}, "one guest atom's, with equilibrium vacancies": {"100 °C": {"r²SCAN": -0.5, "PBEsol": -4.4, "RPBE": 1.0, "optB86b-vdW": -4.1}, "400 °C": {"r²SCAN": 5.2, "PBEsol": 3.1, "RPBE": 6.1, "optB86b-vdW": 3.2}, "800 °C": {"r²SCAN": 7.9, "PBEsol": 6.5, "RPBE": 8.4, "optB86b-vdW": 6.6}}}, "the lowest form, in r²SCAN": {"form": "The guest is on a site of Au, 0.03 Å from its centre. Empty site: Au (5.0 Å from the guest).", "guest's nearest atoms' distances, Å": {"Au": [2.95, 2.95, 2.95, 2.96, 2.96, 2.96, 2.96, 2.97, 2.97, 2.97, 2.97, 2.97]}, "guest's Bader charge, e": 1.84, "guest's Bader volume, Å³": 13.0, "guest's moment, μB": 0.0, "relaxation volume, Å³": 1.7, "atoms around the guest (x y z from it, Å)": "Au -2.09 -0.01 -2.09; Au 2.09 -2.08 0.00; Au 0.00 -2.08 2.09; Au 0.01 2.10 -2.08; Au -2.08 2.10 0.01; Au -2.07 0.02 2.11; Au 2.11 0.02 -2.08; Au 2.10 0.01 2.10; Au 0.01 2.11 2.09; Au 2.09 2.11 0.01; Au -0.05 -2.13 -2.07; Au -2.07 -2.13 -0.04"}, "the highest saddle, in r²SCAN": {"on a hop in which": "the guest moves 2.47 Å", "guest's nearest atoms' distances, Å": {"Au": [2.81, 2.81, 2.81, 2.81, 3.14, 3.14, 3.14, 3.14]}, "guest's Bader charge, e": 1.92, "guest's Bader volume, Å³": 15.0, "guest's moment, μB": 0.0, "relaxation volume, Å³": 3.5, "atoms around the guest (x y z from it, Å)": "Au -1.11 1.12 -2.33; Au 1.12 -1.12 -2.33; Au 1.11 -1.11 2.34; Au -1.11 1.11 2.34; Au 0.99 -2.98 0.01; Au 2.98 -0.99 0.01; Au -2.98 0.99 0.01; Au -0.99 2.98 0.01"}, "path": {"about": "Energies here are r²SCAN's with the quicker settings, over form A, which is the lowest with the final ones. These hops can be repeated without end, and each round advances the guest by 1.46 Å along [1 0 -1] on average.", "forms": {"A": {"energy, eV": 0.0, "form": "The guest is on a site of Au, 0.03 Å from its centre. Empty site: Au (5.0 Å from the guest)."}, "B": {"energy, eV": 0.03, "form": "The guest is on a site of Au, 0.22 Å from its centre. Empty site: Au (2.7 Å from the guest)."}}, "hops": [{"from": "A", "to": "B", "in which": "an atom of Au moves 2.76 Å", "top, eV": 0.4}, {"from": "B", "to": "B", "in which": "the guest moves 2.47 Å", "top, eV": 0.62}, {"from": "B", "to": "A", "in which": "an atom of Au moves 2.76 Å", "top, eV": 0.4}]}, "run_times": ["r²SCAN relaxation of the perfect supercell, in our DFT code (108 atoms): 112 s on 16 vCPUs (AMD EPYC).", "r²SCAN single points at the full cutoff, on the fine mesh with a search for lower electronic states, and on the coarse mesh, in our DFT code, 7 runs (107 to 108 atoms): 39 to 47 s each on one H100.", "single points in PBEsol, RPBE, optB86b-vdW, in our DFT code, 4 runs (107 to 108 atoms): 10 to 32 s each on one H100.", "relaxations of a reference crystal or molecule in each functional, in our DFT code, 4 runs (1 to 2 atoms): 7 to 14 s each on 8 vCPUs (AMD EPYC, Intel Xeon).", "a search for forms and paths with the learned potential PET-MAD-S 1.6, which only proposes structures (107 atoms): 238 s on 8 vCPUs (Intel Xeon).", "a stretch of the search for the lowest path, which is many r²SCAN relaxations and elastic bands, in our DFT code (107 atoms): 53 s on one H100.", "a search for single sites' forms with the learned potential PET-MAD-S 1.6, which only proposes structures, 2 runs (107 to 108 atoms): 71 to 205 s each on 4 vCPUs (AMD EPYC, Intel Xeon).", "r²SCAN relaxations of one site, in our DFT code, 2 runs (107 to 108 atoms): 84 to 363 s each on 8 vCPUs (AMD EPYC, AMD EPYC 9755)."]}